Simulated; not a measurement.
{"formula": "IrCu2Zn2", "space_group": "C2/c", "property": "electric field gradients and quadrupole couplings", "method": {"name": "r²SCAN", "program": "dft", "known_error": "These runs use's own PAW data, which differ from the ground state's."}, "notes": ["The gradients are for atoms at rest. Vzz is the tensor's principal value of largest size. A coupling is the size of eQVzz/h, for the isotope's tabulated quadrupole moment Q (Stone, IAEA, INDC(NDS)-0833, 2021).", "Spin–orbit coupling is left out, which can move the gradients at and beside Ir. In our tests it moved some heavy elements' by next to nothing, and Bi's in Bi₂Se₃ by over half."], "caution": "Some of these results are doubtful; see the notes after them.", "values": {"sites": {"Ir": {"Vzz_1e21_V_per_m2": 8.01, "asymmetry": 0.45, "Vzz_axis": "towards a neighbouring Zn", "isotope": "191Ir", "quadrupole_coupling_size_MHz": 158, "highest_NQR_line_MHz": 81.6}, "Cu": {"Vzz_1e21_V_per_m2": 2.68, "asymmetry": 0.79, "isotope": "63Cu", "quadrupole_coupling_size_MHz": 14.2, "highest_NQR_line_MHz": 7.82}, "Zn": {"Vzz_1e21_V_per_m2": -4.86, "asymmetry": 0.95, "isotope": "67Zn", "quadrupole_coupling_size_MHz": 14.3, "highest_NQR_line_MHz": 3.82}}}, "structure": {"cell": {"a": 8.804, "b": 4.664, "c": 6.773, "beta": 112.52}, "sites": [["Ir", "4e", 0, 0.1665, 0.25], ["Cu", "8f", 0.1001, 0.3399, 0.9495], ["Zn", "8f", 0.197, 0.1612, 0.6498]], "relaxed_in": "r²SCAN", "starting_structure": "a calculated one from the Alexandria database"}, "ground_state": {"method": "r²SCAN", "program": "dft", "energy_above_hull_meV_per_atom": 65, "magnetic_order": "none"}, "notes_on_the_results": {"notes": ["By Löwdin's projections in the DFT code, Ir's d orbitals hold 8.57 electrons, and dxy + dx²−y² − (dxz + dyz)/2 − dz² is +0.01, with z along the axis of Vzz. These counts move charge from anions to cations, so they compare only between sites with like neighbours, and to about 0.03 electron. A positive imbalance makes Vzz more positive, but uneven p orbitals, which aren't counted, often outweigh it.", "The gradient at Ir is less sure than the known error says.", "At Cu and Zn, a coarser mesh of k-points may change the gradient by up to a quarter, or by 0.04 × 10²¹ V/m² where it is small.", "Where the asymmetry is near 1, Vzz's sign and axis say little."]}, "run_times": {"this_property": ["r²SCAN single point with electric field gradients (10 atoms, 3,200 k-points): 47 s on 16 vCPUs (Intel Xeon).", "r²SCAN single point with electric field gradients on a coarser k-mesh as a check (10 atoms, 1,568 k-points): 2.7 min on 4 vCPUs (Intel Xeon).", "r²SCAN single point (10 atoms, 720 k-points): 17 s on 16 vCPUs (AMD EPYC).", "Together these used 28 vCPU-minutes."]}}